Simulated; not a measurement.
{"formula": "LiSrN", "space_group": "Pnma", "property": "spin–orbit splittings at the band edges", "method": {"name": "r²SCAN with spin–orbit coupling", "program": "dft", "known_error": "In our tests on 11 semiconductors with no atom heavier than tellurium, r²SCAN's split-off energies were typically 5% under the measured ones (in Carrier and Wei, arXiv:cond-mat/0403409), while its gaps are usually too narrow, and its spin splittings have had only one test against measurement (Sakano et al., arXiv:1205.3005)."}, "notes": ["The bands, and so the gap, were made self-consistent with spin–orbit coupling, with no atom moved.", "The crystal has an inversion, which with time reversal keeps every level twofold, so no band's spins are split.", "Coordinates of k are in the reciprocal axes of the conventional cell.", "The remaining notes are on the crystal's structure and ground state.", "The gap in r²SCAN is typically 20 to 30% too narrow, by our tests."], "structure": {"cell": {"a": 9.124, "b": 3.762, "c": 5.779}, "sites": [["Li", "4c", 0.0367, 0.25, 0.076], ["Sr", "4c", 0.1587, 0.25, 0.5218], ["N", "4c", 0.4155, 0.25, 0.7271]], "relaxed_in": "r²SCAN", "starting_structure": "a calculated one from the Alexandria database"}, "values": {"r²SCAN_gap_without_the_coupling_eV": 1.15, "r²SCAN_gap_with_the_coupling_eV": 1.15, "valence_top_at": "near k = (0, 0.25, 0)", "conduction_bottom_at": "Γ", "valence_spin_splitting_meV": 0, "valence_spin_splitting_coefficient_α_eV_Å": 0, "conduction_spin_splitting_meV": 0, "conduction_spin_splitting_coefficient_α_eV_Å": 0}, "ground_state": {"method": "r²SCAN", "program": "dft", "energy_above_hull_meV_per_atom": 0, "magnetic_order": "none"}, "notes_on_the_results": {"notes": ["Without the coupling, neither edge is a threefold level that lies clear of the other bands, so no split-off energy is given."]}, "run_times": {"this_property": ["r²SCAN+SOC single point with band energies (12 atoms, 48 k-points, with a search for the band edges over many further k-points): 14 s on 16 vCPUs (Intel Xeon)."]}}